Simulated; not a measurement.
{"formula": "KFe2As2", "space_group": "I4/mmm", "property": "orbital make-up of the electronic states", "method": {"name": "r²SCAN, with Löwdin's projections of the states", "program": "our DFT code", "known_error": "In our tests on 61 crystals, our DFT code and VASP agreed within 0.05 eV on a centre and 1 point on a share nine times in ten, but another choice of orbitals often changes a share by 10 to 60% of itself, and typically moves a centre by 0.1 eV, or by 0.3 for an early metal's d and 0.7 for a metal's p."}, "notes": ["Our DFT code projects the states on free atoms' orbitals, made orthogonal by Löwdin's method, and our own script averages over energy, so counts and shares are approximate.", "A shell's centre is the mean energy of the middle 80% of its filled states, over all its element's atoms, and its marks are the means around their 10% and 90% points. Its count includes its share of the bonds, so a formally empty shell has one too.", "Energies are from the valence-band top, and states are counted down to −12 eV, or −17 for K 3p, As 4s and As 4p. A shell may have gaps between its marks, so its centre is a mean and needn't be a level. Weight in a distant band can pull a mark far out, and the centre too.", "The shares of the highest filled and the lowest empty state are means over any states that are degenerate with them. Those within 0.3 eV can differ, since a flatter band nearby can outweigh that state.", "The rest of the states lies in shells that aren't named, such as most elements' outer s, or in no orbital, as between the atoms. Most metals' empty p shells aren't projected on, so their neighbours' counts and shares take in part of that weight.", "The remaining notes are on the crystal's structure and ground state.", "In square sheets of Fe in tetrahedra, r²SCAN gives moments that are too large, and often a gap. Real crystals with such sheets are mostly metals, with smaller moments or, as in FeSe and LiFeAs, no magnetic order.", "r²SCAN can choose the wrong magnetic order, or give one to a crystal that really has none."], "caution": "The crystal's structure or ground state is in some doubt; see the notes after the results.", "values": {"filled_shells": {"K 3p": {"electrons_per_atom": 6.0, "centre_eV": -14.61, "lower_mark_eV": -14.7, "upper_mark_eV": -14.5}, "Fe 3d": {"electrons_per_atom": 6.6, "centre_eV": -3.09, "lower_mark_eV": -4.7, "upper_mark_eV": -0.8}, "As 4s": {"electrons_per_atom": 1.7, "centre_eV": -10.98, "lower_mark_eV": -11.8, "upper_mark_eV": -7.0}, "As 4p": {"electrons_per_atom": 4.2, "centre_eV": -2.86, "lower_mark_eV": -4.8, "upper_mark_eV": -0.8}}, "shares_within_0.3_eV_of_the_valence_band_top_percent": {"Fe 3d": 52, "As 4p": 43, "As 4s": 1, "the rest": 4}, "shares_within_0.3_eV_of_the_conduction_band_bottom_percent": {"Fe 3d": 78, "As 4p": 10, "As 4s": 1, "the rest": 11}, "shares_of_the_highest_filled_state_percent": {"Fe 3d": 49, "As 4p": 48, "the rest": 4}, "shares_of_the_lowest_empty_state_percent": {"Fe 3d": 81, "As 4p": 5, "the rest": 13}}, "structure": {"cell": {"a": 3.928, "c": 14.02}, "sites": [["K", "2a", 0, 0, 0], ["Fe", "4d", 0, 0.5, 0.25], ["As", "4e", 0, 0, 0.3516]], "relaxed_in": "r²SCAN", "starting_structure": "a calculated one from the Materials Project"}, "ground_state": {"method": "r²SCAN", "program": "our DFT code", "energy_above_hull_meV_per_atom": 0, "magnetic_order": "antiferromagnetic"}, "notes_on_the_results": {"notes": ["The highest energy at which K 3p holds most of the states is −14.50 eV, and the next band begins 2.15 eV above that.", "The remaining notes are on the crystal's structure and ground state.", "In its magnetic order, a distortion strains the crystal by up to 1.7% and shifts atoms by up to 0.06 Å, which is averaged out in the structure that is given."]}, "run_times": {"this_property": ["Our DFT code, r²SCAN single point with density of states (20 atoms, 108 k-points, 605-point k-mesh for the density of states, spin-polarised): 65 s on 16 vCPUs (AMD EPYC)."]}}